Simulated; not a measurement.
{"formula": "Sr2Pb2YCu3O8", "space_group": "Pmna", "property": "altermagnetism and spin splitting", "method": {"name": "r²SCAN+U (U = 3 eV on Cu)", "program": "dft", "known_error": "Its classing of a given order agreed with a second analysis for all 137 antiferromagnets in our tests, so it is as sure as the calculated order and structure."}, "notes": ["The values leave out spin–orbit coupling.", "The remaining notes are on the crystal's structure and ground state.", "In our tests on ten oxides and oxychlorides of divalent Cu, the gap in r²SCAN with a U missed measured ones by 0.4 eV on average, and was from 1.0 too narrow to 0.4 too wide.", "r²SCAN+U can choose the wrong magnetic order, or give one to a crystal that really has none.", "Where Cu is beyond divalent, the gap and the moments can be false: r²SCAN with a U gave both to LaCuO₃, whose films are paramagnetic metals (Wang et al., arXiv:2504.07369, 2025)."], "values": {"is_altermagnet": false, "largest_spin_moment_within_a_sphere_μB": 0.6, "best_other_order_less_best_altermagnet_meV_per_magnetic_atom": -5.1}, "structure": {"cell": {"a": 5.365, "b": 15.778, "c": 5.439}, "sites": [["Sr", "4h", 0, 0.2194, 0.0003], ["Pb", "4h", 0, 0.3867, 0.4903], ["Y", "2a", 0, 0, 0], ["Cu", "2d", 0, 0.5, 0], ["Cu", "4h", 0, 0.105, 0.5004], ["O", "4g", 0.25, 0.0925, 0.25], ["O", "4g", 0.25, 0.9092, 0.25], ["O", "4h", 0, 0.2502, 0.5087], ["O", "4h", 0, 0.3836, 0.067]], "relaxed_in": "r²SCAN+U (U = 3 eV on Cu)", "starting_structure": "a calculated one from the Materials Project"}, "ground_state": {"method": "r²SCAN+U", "program": "dft", "energy_above_hull_meV_per_atom": 8, "magnetic_order": "antiferromagnetic"}, "notes_on_the_results": {"notes": ["In the calculated order, spins are opposed in all of the Cu2–Cu2 pairs at 3.31 Å and in all at 3.82 Å. An element's sites are numbered as they come in the structure. The real crystal's pattern can be another.", "It isn't an altermagnet, since an inversion takes one spin's atoms to the other's, which makes the two spins' bands the same at every k-point. Of the orders that were searched, the best altermagnet lies 5.1 meV per magnetic atom higher. That compares the best order of each sort on the structure and k-points of the search's rougher runs, and so leaves out what each gains by relaxing."]}}